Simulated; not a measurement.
{"film": "amorphous In–Zn oxide (In:Zn = 1:5)", "defect": "one added H", "series": "Added H atoms in amorphous In–Zn oxide (In:Zn = 1:5), from site to site", "method": "Plane-wave PAW DFT in our DFT code, at the one k-point (¼, ¼, ¼) and at the film's own fixed lattice. r²SCAN found the structures, with the middle of a smooth cutoff at 330 eV in the searches and then at 540 eV. HSE06, DD-PBE0 and HISS are single points at those structures, at 510 eV. DD-PBE0 has 1/ε∞ = 0.253 of exact exchange, by the film's calculated ε∞, and HISS is a double range-separated hybrid. An even number of electrons was relaxed without spin, and then tested for a lower magnetic state in r²SCAN, but in the hybrids only at saddles with a narrow gap. \"HSE06, relaxed\" is no single point, but has each structure converged again in HSE06. At each charge DFT relaxed starting structures about the site, and for a full shell that stayed there a learned potential proposed more. The lowest form at the site was taken, which needn't be the lowest in the cell. Where hops were searched, it then settled, step by step, into any lower minimum that it reaches with its electrons kept, either over less than 0.2 eV or, if that minimum is no hop away, by a way no higher than its lowest hop. Values are for the settled form unless they say otherwise. H was searched throughout one sphere, of radius 3.5 Å about an O, so its forms lie at different places. At +1 it's a hydroxyl. At −1 it was searched as H⁻ on metal, and separately as a hydroxyl beside two electrons that metals trap within 4.2 Å of the H, and a level takes the lower of those in each method unless it says otherwise. That second search mostly began by drawing two metals together as the O between them made way. It had no learned potential, hops or settling, so how fast its form arises is unknown, and charge 0 wasn't started from it. A formation energy has the Fermi level at the conduction edge, counts O from ½O₂ and H from ½H₂ at rest, and has Kumagai and Oba's correction for a charge's images. A level (q/q′) is the Fermi level at which those charges tie. Levels are counted from the same method's conduction edge in the perfect cell, with its atoms at rest, so a negative one is in the gap and a positive one in the band. That edge is at Γ, from a 2×2×2 mesh. Electrons that spread over more than a quarter of the atoms are the band's, and give no value. Atoms' shares and charges, lengths and harmonic wavenumbers are r²SCAN's. A free energy adds the ideal gas and three modes for each atom that comes or goes, and no other change in the film's vibrations or edges. To see whether the glass itself had relaxed, each full shell's form was undone, with any missing O put back in the best of up to 25 holes. A form one hop away wasn't, and may include such a gain. It's the end of one of the lowest few hops, and others may end lower. In, Ga and Zn count as bonded to O within 2.65, 2.35 and 2.5 Å, and to H within 2.45, 2.2 and 2.25. A bond to O is broken or made if it passes that by 0.15 Å on both sides. Coordinates are in Å from the O, the vacant site, the H or the middle of two H.", "film's_making": "The film is modelled by 6 cubic, periodic and stoichiometric cells of 150 atoms, with no surface and no hydrogen of their own. A learned potential cooled each from a melt, at 30 K/ps from 1,900 to 700 K, at no pressure. Most compositions were cooled more slowly, but those like this one then tend to crystallise. 2 more of this film's cells were dropped for beginning to crystallise. r²SCAN relaxed the cells to zero pressure, though a cube keeps a shear stress of about 1 GPa, and aged them: it put a vacancy (neutral, and +2) or a proton at each O, or a hydride beside each metal atom, relaxed, undid that and relaxed again, and kept any form that was over 0.04 eV lower with no O–O or metal–metal bond. A wider search can still find lower ones. A sputtered or ALD film isn't made so, and its structure may differ.", "known_errors": "At 34 sites r²SCAN's search was repeated with twice the effort and another seed. Of their 60 forms, 49 kept their energy within 0.05 eV. Seven came out lower, by up to 0.4 eV (about 30% of r²SCAN's gap), and four higher, by up to 0.75. Forms in five compositions were relaxed again in cells eight times as large, in r²SCAN at the lower cutoff and with no new search. Some bare vacancies then gave their electrons to the band, and fell by 0.4 to 1.5 eV (30% of r²SCAN's gap or more), so the small cell can hold forms that a film wouldn't. They were all three neutral ones whose filled level lay within 0.3 eV of the conduction edge, three of 13 from there to 0.7, and seven of nine at +1 within 0.6, but none of 13 deeper forms. With electrons kept at the defect, 39 levels moved by 0.05 eV (root mean square; 4% of that gap), and 81 formation energies by 0.06, but 20 others, in which more than five atoms move over 0.5 Å, by 0.18 (15%). At the same structures, 16 r²SCAN levels differed in VASP by 0.04 eV, and 40 formation energies by 0.07 (root mean squares; 3 and 5% of the gap). From each method's conduction edge, 29 levels lay on average 0.57 eV higher in r²SCAN than in the RPA with G₀W₀'s edge, and 0.40 higher in HSE06 (19 and 14% of G₀W₀'s gap). DD-PBE0's and HISS's differed from the RPA's by 2 and 5% of it (root mean squares), though their gaps are 17% wider. Those tests were made before the hydroxyl was searched at −1. With about twice the starts its energy stayed within 0.05 eV at 17 of 24 sites, fell at six, by up to 0.3 eV (about 25% of r²SCAN's gap), and rose at one, by 0.4. A site then also starts from the whole cell's other minima, which lowered about one in eight, by a median of 0.3 eV and up to 1.2. Others may be missed by as much. In cells eight times as large, 20 forms with two electrons trapped beside one H were relaxed again too. Five of the nine whose filled level lay over r²SCAN's conduction edge or within 0.3 eV of it gave them to the band, but none of 11 deeper ones. With their electrons kept, their levels moved by 0.05 eV (root mean square; 3% of r²SCAN's gap). With the hydroxyl, 13 r²SCAN levels differed in VASP by 0.02 eV (2% of the gap), and 11 lay on average 0.57 eV over the RPA's, HSE06's 0.36 over, DD-PBE0's 0.04 under and HISS's 0.06 over (19, 12, 1 and 2% of G₀W₀'s gap). The correction for images puts its whole charge at the H, which by a model of two point charges lowers its level by about 0.02 eV.", "lab_check": "We found no measured thermodynamic level or formation energy of this defect in an amorphous film, so those and their trends with composition are unchecked. r²SCAN and HSE06 make H a shallow donor in crystalline ZnO, In₂O₃ and β-Ga₂O₃, as H or muonium is observed to be, while DD-PBE0 and HISS put its (+1/−1) level 0.3 eV under β-Ga₂O₃'s conduction edge. In dense amorphous InGaZnO₄ each method makes the lowest H⁺ stabler than the lowest H⁻ up to the conduction edge, in all eight cells, and in HSE06 no neutral atom was stable at any of 58 sites, as measured carriers and muons imply. A hydroxyl beside two trapped electrons, which was searched after that check, is stabler than the cell's lowest H⁺ at the edge in one of them in DD-PBE0 and HISS, and in none in r²SCAN or HSE06. With no bar set, H⁻'s filled level there (at the 50 or so sites where it stood out from the valence band) was on average 27% shallower in HSE06 than a measured state that grows with H but may be OH's, and 3 to 6% deeper in HISS and DD-PBE0. Five of hydrogen's harmonic wavenumbers in crystalline ZnO and In₂O₃ were 5.3% from measured ones in r²SCAN (root mean square, with the stretches' anharmonicity taken out), which just misses our bar of 5%. HSE06's gap of amorphous InGaZnO₄ is 21% under measured ones, and DD-PBE0's and HISS's are 8 to 9% over.", "cell": {"atoms": "In12 Zn60 O78", "side_Å": 12.29, "film's_density_g/cm³": 5.92}, "site": "cell 4, site 113, an O that was chosen at random, apart from its cell's others", "cell's_gap_eV": {"r²SCAN": 0.86, "HSE06": 1.97, "DD-PBE0": 2.69, "HISS": 2.86, "HSE06, relaxed": 2.02}, "calculated_static_permittivity_in_the_correction": 12.1, "charges": [{"charge": "+1", "starting_structures": "53, of which 7 went to another place or bonding", "hydrogen_is": "a hydroxyl", "hydrogen": [{"nearest_O_Å": 1.032, "next_O_Å": 1.47, "between_those_O_Å": 2.48, "nearest_O's_metals": "Zn at 1.97 Å (4 O), Zn at 2.01 Å (4 O), Zn at 2.02 Å (4 O)", "Bader_charge_e": 0.62}], "from_the_chosen_site_Å": 3.0, "film's_change": {"furthest_move": "O by 0.82 Å", "move_over_0.5_Å": "2 O and 2 Zn", "bonds_broken": "5 Zn–O", "bonds_made": "1 Zn–O"}, "atoms_within_3.5_Å_xyz": "H 0.00 0.00 0.00; O -1.00 0.16 0.18; O 1.33 -0.60 -0.16; Zn -1.58 -0.90 -1.42; Zn -1.01 -0.39 2.07; Zn -1.65 1.80 -0.80; Zn 0.92 -2.34 0.65; Zn 2.51 0.41 0.96; In 1.75 -0.71 -2.20; O -0.22 2.90 -0.17; Zn 0.83 2.44 1.37; O -0.10 -1.84 -2.35; O 0.31 -1.79 2.44; O -1.70 0.75 -2.52; O 1.45 1.38 -2.60; O 1.73 1.05 2.60; O 2.66 2.21 0.08; Zn 1.45 2.88 -1.33", "H's_wavenumbers_cm⁻¹": [2433, 1317, 1105], "formation_energy_eV": {"r²SCAN": -1.19, "HSE06": -1.03, "DD-PBE0": -0.72, "HISS": -0.79, "HSE06, relaxed": -1.0}, "of_which_the_images'_correction_in_r²SCAN_eV": 0.08}, {"charge": "0", "searched_without": "any start from the hydroxyl beside trapped electrons, which with one electron may be a form too, and the lowest", "starting_structures": "2, of which 1 gave electrons to the conduction band", "hydrogen_is": "H on metal", "hydrogen": [{"nearest_O_Å": 2.507, "its_metals": "Zn at 1.71 Å (3 O), Zn at 1.82 Å (4 O), Zn at 2.12 Å (4 O)", "Bader_charge_e": -0.29}], "from_the_chosen_site_Å": 2.75, "film's_change": {"furthest_move": "O by 1.17 Å", "move_over_0.5_Å": "2 O and 2 Zn", "bonds_broken": "3 Zn–O", "bonds_made": "1 Zn–O"}, "formation_energy_eV": {"r²SCAN": 1.74, "HSE06": 2.26, "DD-PBE0": 2.28, "HISS": 2.39}}, {"charge": "−1", "searched_as": "H⁻ on metal", "starting_structures": "45, of which 7 went to another place or bonding and 9 gave electrons to the conduction band", "hydrogen_is": "H on metal", "hydrogen": [{"nearest_O_Å": 2.693, "its_metals": "Zn at 1.62 Å (3 O), Zn at 1.87 Å (4 O), Zn at 2.05 Å (4 O)", "Bader_charge_e": -0.43}], "from_the_chosen_site_Å": 2.76, "film's_change": {"furthest_move": "O by 1.20 Å", "move_over_0.5_Å": "2 O and 2 Zn", "bonds_broken": "3 Zn–O", "bonds_made": "1 Zn–O"}, "atoms_within_3.5_Å_xyz": "H 0.00 0.00 0.00; Zn 0.22 1.60 -0.16; Zn -1.49 -1.00 0.51; Zn 1.99 -0.38 -0.34; O -2.38 -0.51 -1.16; O 2.21 -0.11 1.58; O 1.35 -1.86 -1.48; O -1.72 0.14 2.12; O -0.24 -2.49 1.12; O 2.08 1.41 -1.21; O -0.71 2.20 -1.75; Zn 1.39 -1.81 1.95; Zn 0.13 -3.01 -0.68; O 0.48 2.74 1.36; Zn -2.12 1.10 -2.28; Zn 1.62 1.40 2.58; Zn -1.23 2.17 2.29", "H's_wavenumbers_cm⁻¹": [1577, 874, 610], "highest_filled_Kohn–Sham_level_with_over_8%_on_H,_where_near_or_over_the_valence_edge_eV": {"r²SCAN": -0.46, "HSE06": -1.46, "DD-PBE0": -2.17, "HISS": -2.24, "HSE06, relaxed": -1.49}, "formation_energy_eV": {"r²SCAN": 1.18, "HSE06": 1.05, "DD-PBE0": 0.73, "HISS": 0.6, "HSE06, relaxed": 1.02}, "of_which_the_images'_correction_in_r²SCAN_eV": 0.13, "a_lower_form_one_hop_away": {"hop": "H moves among the metals", "barrier_in_r²SCAN_eV": 0.78, "formation_energy_eV": {"r²SCAN": 1.03, "HSE06": 0.83, "DD-PBE0": 0.5, "HISS": 0.35, "HSE06, relaxed": 0.8}}, "to_add_for_a_free_energy_eV": {"for its H, against 0.05 bar of H₂": {"100 °C": 0.3}}}, {"charge": "−1", "searched_as": "a hydroxyl beside two trapped electrons", "starting_structures": "100, of which 65 gave electrons to the conduction band, 11 went to another place or bonding and 2 trapped their charge elsewhere in the film", "hydrogen_is": "a hydroxyl", "hydrogen": [{"nearest_O_Å": 0.996, "next_O_Å": 1.71, "between_those_O_Å": 2.7, "nearest_O's_metals": "Zn at 1.98 Å (3 O), Zn at 2.01 Å (5 O), Zn at 2.08 Å (4 O)", "Bader_charge_e": 0.61}], "trapped_electrons": {"of_the_highest_filled_level": "Zn with 2 O has 17% (and gains 0.66 e), Zn with 3 O has 9% (and gains 0.26 e), Zn with 3 O has 9% (and gains 0.26 e)", "closest_of_those_metals": "Zn–Zn at 2.49 Å, against 3.22 in the perfect film"}, "from_the_chosen_site_Å": 2.72, "film's_change": {"furthest_move": "O by 1.62 Å", "move_over_0.5_Å": "6 O and 6 Zn", "bonds_broken": "8 Zn–O", "bonds_made": "1 In–O and 6 Zn–O"}, "atoms_within_3.5_Å_xyz": "H 0.00 0.00 0.00; O -0.52 -0.65 0.55; O 1.07 0.96 -0.93; Zn 1.79 1.27 0.84; Zn -0.52 -2.18 -0.87; Zn -2.16 0.34 1.06; Zn 0.52 -1.48 2.06; O 2.27 -0.62 1.25; O -0.93 -1.00 -2.35; Zn 2.48 -0.92 -0.67; Zn 0.65 0.08 -2.66; Zn -2.10 1.98 -0.82; Zn -0.95 2.55 1.37; O 1.44 -2.50 -1.07; O 0.83 2.16 2.21; Zn 0.65 2.64 -2.00", "H's_wavenumbers_cm⁻¹": [3077, 1144, 1088], "trapped_electrons'_Kohn–Sham_level_eV": {"r²SCAN": -0.47, "HSE06": -1.21, "DD-PBE0": -1.9, "HISS": -1.81, "HSE06, relaxed": -1.17}, "formation_energy_eV": {"r²SCAN": 0.78, "HSE06": 0.71, "DD-PBE0": 0.39, "HISS": 0.48, "HSE06, relaxed": 0.67}, "of_which_the_images'_correction_in_r²SCAN_eV": 0.04, "relaxed_at_+1,_in_r²SCAN_at_the_lower_cutoff": {"over_the_form_given_at_+1_eV": 0.12, "film's_furthest_atom_from_its_first_place_Å": 1.64}}], "level_(+1/−1)_from_the_conduction_edge_eV": {"r²SCAN": 0.98, "HSE06": 0.87, "DD-PBE0": 0.56, "HISS": 0.63, "HSE06, relaxed": 0.83}, "that_level_with_each_form_at_−1_eV": {"searched as H⁻ on metal": {"r²SCAN": 1.18, "HSE06": 1.04, "DD-PBE0": 0.72, "HISS": 0.7, "HSE06, relaxed": 1.01}, "searched as a hydroxyl beside two trapped electrons": {"r²SCAN": 0.98, "HSE06": 0.87, "DD-PBE0": 0.56, "HISS": 0.63, "HSE06, relaxed": 0.83}}, "that_level_with_the_lower_forms_one_hop_away_eV": {"r²SCAN": 0.98, "HSE06": 0.87, "DD-PBE0": 0.56, "HISS": 0.57, "HSE06, relaxed": 0.83}, "stable_charge_at_the_conduction_edge,_before_any_hop": {"r²SCAN": "+1", "HSE06": "+1", "DD-PBE0": "+1", "HISS": "+1", "HSE06, relaxed": "+1"}, "those_methods_agree_on_it": true, "notes": ["At charge 0, in relaxed HSE06, the electrons lie in the conduction band, so there is no value.", "At charge 0, the program warns of unconfirmed_state in HSE06, DD-PBE0 and HISS.", "At charge 0, the program warns of gap_may_close in relaxed HSE06.", "At charge 0, relaxing in HSE06 led to another structure, with a move of 1.6 Å, so that has no value.", "In the second form at −1, a start whose charge was trapped further off, and so doesn't count as this defect's, lay 0.5 eV lower in the search.", "In the second form at −1, the film doesn't go back once the defect is undone, but in r²SCAN stays 0.82 eV over where it began."], "note_on_the_runs": "A run of rough relaxations has up to four, with the time of all and the steps of the longest.", "run_times": ["rough r²SCAN relaxations of a search, in our DFT code, 59 runs (150 to 151 atoms): 66 to 1,972 s each on 4 vCPUs (AMD EPYC, Intel Xeon).", "relaxations with a learned potential, and not DFT, 2 runs (151 atoms): 4 to 6 s each on one shared H100.", "r²SCAN relaxation and single point, in our DFT code, 7 runs (150 to 151 atoms): 122 to 659 s each on 8 vCPUs (AMD EPYC, Intel Xeon).", "single points in HSE06, DD-PBE0, HISS, with the search for lower states, in our DFT code, 4 runs (151 atoms): 41 to 204 s each on one H100.", "HSE06 relaxation and single point, in our DFT code, 4 runs (151 atoms): 23 to 61 s each on one H100.", "r²SCAN force constants by finite differences, in our DFT code, 3 runs (151 atoms): 281 to 640 s each on 8 vCPUs (AMD EPYC, Intel Xeon).", "the molecule H₂ in each method, in our DFT code (2 atoms): 64 s on one H200.", "rough r²SCAN relaxations of a search, in our DFT code (150 atoms): 9 s on one H200.", "r²SCAN relaxation and single point, in our DFT code (150 atoms): 10 s on one H200.", "single points in HSE06, DD-PBE0, HISS, with the search for lower states, in our DFT code (150 atoms): 34 s on one H200.", "HSE06 relaxation and single point, in our DFT code (150 atoms): 20 s on one H200.", "single points in r²SCAN, HSE06, DD-PBE0, HISS, with the search for lower states, in our DFT code (150 atoms): 89 s on one H200.", "single points in HSE06, with the search for lower states, in our DFT code (150 atoms): 38 s on one H200."]}